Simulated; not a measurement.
{"formula": "KMnGa2(PO4)3·2H2O", "space_group": "C2/c", "property": "relaxed structure and formation energy", "method": {"name": "r²SCAN+U (U = 1.7 eV on Mn)", "program": "dft", "known_error": "On oxides and halides with a U in our tests, it missed measured formation enthalpies by 0.03 eV per atom and volumes by 1% on average. Its competing phases and elements may have used any of our builds. Put on one zero, their energies agreed within 0.13 meV per atom in nine of ten, but about one magnetic run in fifty ended in another state."}, "notes": ["The hull is built from a list of measured and predicted phases of these elements, in the same method. Most of those were relaxed by a learned potential and then loosely by DFT, which in a few left the potential's cell as it was.", "The energies of the metals with a U, and of O₂, F₂ and Cl₂, each have a shift that is fitted to measured formation enthalpies.", "A label such as H1 counts that element's sites, in the structure's order.", "Our list of phases has no other structure of this formula, so none was compared.", "In our tests on oxides of divalent Mn or Ni, the gap in r²SCAN with a U was mostly too narrow, by up to 1.8 eV.", "r²SCAN+U can choose the wrong magnetic order, or give one to a crystal that really has none."], "caution": "Some of these results are doubtful; see the notes after them.", "values": {"formation_energy_eV_per_atom": -2.144, "energy_above_hull_meV_per_atom": 0, "band_gap_eV": 3.72, "gap_is_direct": true, "least_direct_gap_eV": 3.72, "density_g_per_cm3": 3.17, "volume_Å3_per_atom": 11.6, "magnetic_order": "ferromagnetic", "kind_of_order_is_decided_in_this_method": false, "net_moment_μB_per_formula_unit": 5.0, "dimensions_of_bonding": 3, "is_polar": false, "nearest_neighbours_Å": {"H–O": 0.98, "P–O": 1.51, "Ga–O": 1.84, "Mn–O": 2.07, "K–O": 2.9}, "neighbours": {"K": "10 O (6 at 2.90 to 2.99 and 4 at 3.54 to 3.56 Å) [2 more O at 3.73 Å]", "Mn": "6 O (2 at 2.07 and 4 at 2.26 Å) [MnO₆ octahedron, angles 64 to 108°]", "Ga": "5 O at 1.84 to 2.01 Å [GaO₅ trigonal bipyramid]", "H1 and H2": "1 O at 0.98 Å, facing 1 O at 1.77 to 1.92 Å (O–H···O 172 to 173°)", "P1 and P2": "4 O at 1.51 to 1.56 Å", "O1": "1 P at 1.53 Å, 1 Ga at 1.87 Å (P–O–Ga 134°) and 1 K at 2.95 Å", "O2": "1 P at 1.54 Å, 1 Ga at 2.01 Å (P–O–Ga 134°) and 1 Mn at 2.26 Å", "O3": "1 P at 1.51 Å, 1 Mn at 2.07 Å (P–O–Mn 130°) and 1 K at 2.90 Å", "O4": "2 H at 0.98 Å (106° apart), 1 Mn at 2.26 Å and 1 K at 2.99 Å", "O5": "1 P at 1.56 Å and 1 Ga at 1.86 Å (P–O–Ga 128°)", "O6 and O7": "1 P at 1.54 Å, 1 Ga at 1.84 to 1.95 Å (P–O–Ga 128 to 142°) and 1 K at 3.54 to 3.56 Å"}, "shortest_distances_of_other_pairs_Å": {"K–Mn": 3.6, "K–P": 3.63, "Mn–Ga": 3.82}, "lowest_mixture_of_other_formulas": [{"formula": "KGaP2O7", "space_group": "P2_1/c", "share_of_atoms": 0.44, "formation_energy_eV_per_atom": -2.506, "structure_is_from": "the Materials Project"}, {"formula": "Mn5(HPO4)2(PO4)2·4H2O", "space_group": "C2/c", "share_of_atoms": 0.312, "formation_energy_eV_per_atom": -1.94, "structure_is_from": "the Materials Project"}, {"formula": "GaO(OH)", "space_group": "Pnma", "share_of_atoms": 0.096, "formation_energy_eV_per_atom": -1.797, "structure_is_from": "the Materials Project"}, {"formula": "GaPO4·2H2O", "space_group": "Pbca", "share_of_atoms": 0.096, "formation_energy_eV_per_atom": -1.769}, {"formula": "Ga(OH)3", "space_group": "R-3", "share_of_atoms": 0.056, "formation_energy_eV_per_atom": -1.504, "structure_is_from": "the Materials Project"}], "energy_above_that_mixture_meV_per_atom": -9}, "measured": ["Measured at 298 K: a = 13.534 Å, b = 10.179 Å, c = 8.870 Å and β = 107.95° (Li and Duan, Zeitschrift für Kristallographie - New Crystal Structures 225, 631, 2010; COD 8103061). The relaxed volume is 0.2% smaller. In the measured cell, the relaxed fractional coordinates put every atom but H within 0.06 Å of its measured place, and every H within 0.28 Å. A measured place of H is often rough, above all where it was found with X-rays, which hardly see H and put it too near the atom that it is bonded to.", "Measured: volume 11.63 Å³/atom (298 K, diffraction)."], "structure": {"cell": {"a": 13.552, "b": 10.124, "c": 8.869, "beta": 107.56}, "sites": [["K", "4e", 0, 0.1382, 0.25], ["Mn", "4e", 0, 0.7829, 0.25], ["Ga", "8f", 0.1693, 0.4264, 0.5683], ["H", "8f", 0.144, 0.2661, 0.0576], ["H", "8f", 0.1504, 0.1175, 0.0126], ["P", "4e", 0, 0.4966, 0.25], ["P", "8f", 0.2125, 0.1261, 0.6802], ["O", "8f", 0.0591, 0.4036, 0.3833], ["O", "8f", 0.0704, 0.4065, 0.6955], ["O", "8f", 0.1046, 0.0964, 0.6877], ["O", "8f", 0.1027, 0.1918, 1.0015], ["O", "8f", 0.204, 0.4081, 0.1607], ["O", "8f", 0.2299, 0.0432, 0.5447], ["O", "8f", 0.2341, 0.2732, 0.6591]], "relaxed_in": "r²SCAN+U (U = 1.7 eV on Mn)", "before_relaxation": {"source": "a measured one from the Crystallography Open Database", "space_group": "C2/c", "cell": {"a": 13.534, "b": 10.179, "c": 8.87, "beta": 107.95}, "sites": [["K", "4e", 0, 0.1373, 0.25], ["Mn", "4e", 0, 0.7808, 0.25], ["Ga", "8f", 0.1702, 0.4253, 0.5695], ["H", "8f", 0.141, 0.2645, 0.0255], ["H", "8f", 0.1474, 0.1325, 0], ["P", "4e", 0, 0.4963, 0.25], ["P", "8f", 0.2104, 0.126, 0.6782], ["O", "8f", 0.0603, 0.4046, 0.3828], ["O", "8f", 0.0695, 0.4078, 0.6942], ["O", "8f", 0.102, 0.0983, 0.6832], ["O", "8f", 0.1054, 0.1947, 0.9991], ["O", "8f", 0.207, 0.4116, 0.1634], ["O", "8f", 0.2274, 0.0465, 0.5413], ["O", "8f", 0.2332, 0.2724, 0.6614]]}}, "notes_on_the_results": {"notes": ["DFT reaches this structure both by itself and after a learned potential has taken the relaxation's first steps. No distortion of lower symmetry was looked for, except any that an order of spins or orbitals brings, so the crystal may be unstable against one.", "The lowest orders that were compared lie within 1 meV per magnetic atom of each other, so in this method the crystal would order only below about 10 K, if at all, unless other pairs of spins couple more strongly.", "Through its 6 O, Mn shares an edge with 1 P, and corners with 2 Ga and 2 P. Through its 5 O, Ga shares corners with 1 Mn and 5 P. Through its 4 O, P1 shares an edge with 1 Mn, and corners with 4 Ga. Through its 4 O, P2 shares corners with 1 Mn and 3 Ga. That count leaves out K.", "The formation energy is relative to bcc K, Mn's fitted energy, α-Ga, H₂ molecules, black P (measured enthalpies usually start from red P or else from white P, which lies higher) and O₂'s fitted energy.", "The relaxed crystal is itself among the listed phases, one from the Materials Project, and the Materials Project or the COD lists a sample in its space group.", "The magnetic order is undecided, since the lowest states are too close to rank with confidence.", "The gap depends on the order: in r²SCAN+U and on the same k-points, another state, with opposed spins and no net moment, has a gap that is 0.07 eV wider.", "Occupations of the d shells' natural orbitals, out of 1 for each spin, with U = 1.7 eV on Mn: Mn, majority 1.00 × 3, 0.99 × 2 and minority 0.08, 0.07, 0.03, 0.02 × 2.", "The band gap is direct, at Γ. Both edges of the gap belong to the majority spin."]}, "run_times": {"relaxation_and_ground_state": ["The learned potential PET-OMat, first guess at the structure, which DFT may not use (50 atoms): 16 s on 4 vCPUs (AMD EPYC).", "r²SCAN+U single point, 17 runs (spin-polarised): from 9 s (50 atoms, 30 k-points, light settings) to 56 s (50 atoms, 72 k-points) on 16 vCPUs (AMD EPYC), summing to 6.5 min.", "r²SCAN+U relaxation, 2 runs (50 atoms, spin-polarised): 32 s (12 k-points, 7 steps) and 35 s (18 k-points, 8 steps) on 16 vCPUs (AMD EPYC).", "r²SCAN+U single point with band energies, 2 runs (50 atoms, 72 k-points, spin-polarised): 38 s (bands at 5 k-points) and 92 s (bands at 69 k-points) on 16 vCPUs (AMD EPYC).", "Together these used 2.6 vCPU-hours."]}}